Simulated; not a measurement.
{"formula": "AgFe2GaTe4", "space_group": "I-42m", "property": "electronic permittivity and Born charges", "method": {"name": "HSE06 perturbation theory, with the ions held, on the structure from r²SCAN+rVV10, in its magnetic order and averaged over that order's domains", "program": "dft", "known_error": "In our tests of HSE06 on 15 magnetic insulators, beside four in which it gave no value or didn't finish, the electronic permittivity was typically 6% from the measured one, and no crystal's mean error was much over 10%, except in two compounds of Eu, whose values were 20 and 51% too high."}, "notes": ["The structure's stability wasn't tested in HSE06.", "The values leave out spin–orbit coupling.", "The remaining notes are on the crystal's structure and ground state.", "r²SCAN's large moments can open a gap in a chalcogenide or pnictide of Fe, Co or Ni that is really a metal, as FeSe is, though a real gap may also be over twice as wide.", "r²SCAN+rVV10 can choose the wrong magnetic order, or give one to a crystal that really has none."], "caution": "Some of these results are doubtful; see the notes after them.", "values": {"electronic_permittivity": null, "refractive_index": null, "principal_refractive_indices": null, "birefringence": null, "reflectance_below_the_gap": null, "electronic_polarisability_Å3_per_formula_unit": null, "electronic_permittivity_tensor": null, "born_charges_e": null}, "structure": {"cell": {"a": 6.135, "c": 12.218}, "sites": [["Ag", "2a", 0, 0, 0], ["Fe", "4d", 0, 0.5, 0.25], ["Ga", "2b", 0, 0, 0.5], ["Te", "8i", 0.2411, 0.2411, 0.3698]], "relaxed_in": "r²SCAN+rVV10", "starting_structure": "a calculated one from the Materials Project"}, "ground_state": {"method": "r²SCAN+rVV10", "program": "dft", "energy_above_hull_meV_per_atom": 83, "magnetic_order": "antiferromagnetic"}, "notes_on_the_results": {"notes": ["The numbers that follow are only as calculated, and are too unsure to count as results. The response to a field didn't converge with the k-points of our usual mesh, and a run on a finer one gave no result.", "Electronic permittivity ε∞, with the ions held: 8.35 in the plane of a and b and 7.55 along c, with a mean of 8.08. Well below the gap and above the vibrations, the mean gives a refractive index of 2.843, and the birefringence is 0.142, with the lower index for a field along c.", "Born charges in e, as means over directions: Ag +0.82, Fe +1.71 (principal values +1.14, +2.00 and +2.00), Ga +2.49 (principal values +2.30, +2.30 and +2.87), Te −1.68 (principal values −1.92, −1.91 and −1.22).", "Where the gap without exact exchange is narrow or closed, as it is here, HSE06's electronic permittivity can be far off."]}, "run_times": {"this_property": ["HSE06 single point (8 atoms, 32 k-points, spin-polarised): 71 s on 16 vCPUs (AMD EPYC).", "HSE06 DFPT permittivity and Born charges with their ground state (8 atoms, 32 k-points, spin-polarised): 63 min on 32 vCPUs (AMD EPYC).", "PBEsol+U single point, 5 runs (spin-polarised): from 18 s (16 atoms, 16 k-points, light settings) to 50 s (8 atoms, 180 k-points) on 4 vCPUs (AMD EPYC), summing to 2.8 min.", "PBEsol+U single point (16 atoms, 90 k-points, spin-polarised): 38 s on 16 vCPUs (AMD EPYC).", "PBEsol+U search for the lowest filling of the orbitals, 2 runs (16 atoms, 8 k-points, spin-polarised, light settings): 20 to 72 s each on 4 vCPUs (AMD EPYC).", "PBEsol+U single point with band energies, 3 runs (8 atoms, 180 k-points, spin-polarised): from 23 s (bands at 40 k-points) to 44 s (bands at 110 k-points) on 16 vCPUs (AMD EPYC), summing to 91 s.", "PBEsol+U single point with band energies, 2 runs (8 atoms, 180 k-points, bands at 30 k-points, spin-polarised): 62 to 68 s each on 4 vCPUs (AMD EPYC).", "PBEsol+U DFPT permittivity and Born charges with their ground state (8 atoms, 32 k-points, spin-polarised): 2.1 min on 16 vCPUs (AMD EPYC).", "PBEsol+U DFPT permittivity and Born charges with their ground state (8 atoms, 5×5×5 k-mesh, 10×10×10 k-mesh for the field's response in a reduced basis, spin-polarised): 6.6 min on 32 vCPUs (AMD EPYC).", "HSE06 DFPT permittivity and Born charges with their ground state, unfinished (8 atoms, 128 k-points, spin-polarised): 10 h on 32 vCPUs (AMD EPYC).", "Together these used 359 vCPU-hours."]}}